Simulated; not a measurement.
{"formula": "Cu2CdGeSe4", "space_group": "Pmn2_1", "property": "point defect", "of": {"defect": "Mg on Cu's site"}, "method": {"name": "HSE06 supercell at one k-point, with the atoms held where r²SCAN left them after a search in PBEsol, and corrected for its size", "program": "VASP 6.6.1, with our DFT code for the band gap and the permittivities, and pydefect 0.10.1 for the correction"}, "notes": ["A shallow level's depth isn't the hybrid's own, since the model takes its mass and permittivity from the study in r²SCAN.", "The remaining notes are on the crystal's structure and ground state.", "r²SCAN puts Cu's and Ag's filled d levels too high, so such a compound's gap is typically 0.6 to 1.1 eV too narrow, and can close."], "caution": "Some of these results are doubtful; see the notes after them.", "values": {"host_band_gap_eV": 0.94, "stable_charges": [1, 0], "transition_levels": [{"charges": "+1/0", "above_valence_band_eV": 0.94, "below_conduction_band_eV": 0.0, "kind": "shallow donor"}]}, "structure": {"cell": {"a": 8.102, "b": 6.891, "c": 6.62}, "sites": [["Cu", "4b", 0.2486, 0.1723, 0], ["Cd", "2a", 0, 0.3446, 0.4961], ["Ge", "2a", 0, 0.6745, 0.995], ["Se", "2a", 0, 0.3389, 0.8984], ["Se", "2a", 0, 0.7048, 0.3575], ["Se", "4b", 0.2336, 0.8463, 0.8627]], "relaxed_in": "r²SCAN", "starting_structure": "a calculated one from the Open Quantum Materials Database"}, "ground_state": {"method": "r²SCAN", "program": "our DFT code", "energy_above_hull_meV_per_atom": 6, "magnetic_order": "none"}, "notes_on_the_results": {"notes": ["Charges from +1 to −1 were calculated, in a supercell of 48 atoms whose images lie 9.6 Å apart. There, at one mean-value k-point, away from Γ, VASP relaxed ten defect structures with PBEsol, and then, with r²SCAN, the best at each charge that the defect held. A relaxation stops, often at its first step in the second functional, once it is predicted to gain under 4 meV more in the first or 8 meV in the second, and that gain is counted. One that runs out of steps may have up to 50 meV left. The size correction (after Kumagai and Oba) uses a static permittivity of 12.0 to 12.6 by axis, from our DFT code's perturbation theory with r²SCAN. That functional gives this crystal a direct gap of only 0.21 eV, so the permittivity is a rough one, from a coarse k-mesh that avoids the points of high symmetry.", "VASP then ran HSE06 on two of the defect's structures and on the perfect cell, with the atoms held. Those are the states that were stable in r²SCAN or might become so, and the hybrid hasn't tested any other charge. The valence-band top is the perfect cell's highest level, moved by r²SCAN's step from its k-point to the true top, and the gap of 0.9 eV is HSE06's by our DFT code.", "As the Fermi level rises through the gap, the defect's charge goes from +1 to 0. (+1/0) is shallow: no deeper state of its electron was found, and a hydrogen-like model with a calculated band mass of 0.09 free-electron masses binds it by under 0.01 eV. No negative state was found to be stable in the gap.", "Counting from the valence-band top, the study from r²SCAN's energies, in the same gap, has (+1/0) shallow, under 0.01 eV from the conduction-band bottom by a hydrogen-like model.", "At a charge of +1, it has 4 Se at 2.55 Å, where Cu had 4 Se at 2.40 to 2.43 Å.", "At a charge of −1 the extra electrons spread widely from each of the search's usual starting structures that settled in PBEsol, whose conduction band lies too low. So four distorted starting structures were relaxed again at a k-point where that band lies 0.34 eV higher. None gave a settled structure with those electrons localised in the gap. A DX centre isn't ruled out.", "With so narrow a gap in r²SCAN the bands are far from parabolic, so the band mass is rough, and so is a shallow level's depth. Only the nearest neighbours are listed, so longer bonds may be left out.", "Another form of this crystal is 3 meV per atom lower, so this one may be unstable to a distortion that this supercell can't hold."], "on_the_method": {"known_error": "Twenty donors' levels were 0.13 eV from measured ones on average, but the eight deeper than 0.1 eV were 0.3 off and the worst 1.2."}}, "run_times": {"this_property": ["Our DFT code, r²SCAN single point (16 atoms, 36 k-points): 26 s on 4 vCPUs (AMD EPYC).", "Our DFT code, HSE06 single point, 2 runs (16 atoms, 54 k-points): 4.3 to 4.7 min each on 16 vCPUs (AMD EPYC).", "Our DFT code, HSE06 single point with band energies (16 atoms, 54 k-points, bands at 4 k-points): 7.3 min on 16 vCPUs (AMD EPYC).", "Our DFT code, r²SCAN single point with band energies (16 atoms, 54 k-points, bands at 4 k-points): 33 s on 4 vCPUs (AMD EPYC).", "Our DFT code, r²SCAN DFPT permittivity and Born charges with their ground state (16 atoms, 36 k-points): 11 min on 16 vCPUs (AMD EPYC).", "Our DFT code, r²SCAN DFPT Γ-point phonons with their ground state (16 atoms, 36 k-points): 98 min on 16 vCPUs (AMD EPYC).", "pydefect, finite-size charge corrections, 10 runs: 2 to 3 s each on 4 vCPUs, summing to 21 s.", "Its runs, timed or not, include those on the perfect crystal, and the semilocal search for the defect's structures."]}}